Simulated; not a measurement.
{"formula": "Zn2V2O7", "space_group": "C2/m", "property": "refractive index and optical absorption", "method": {"name": "r²SCAN by independent particles, moved to HSE06's gap, without excitons, local fields, phonons or spin–orbit coupling", "program": "dft", "known_error": "In our tests on 54 crystals with direct gaps over 1.2 eV, it missed the refractive index measured below the gap by 3% on average, while Abbe numbers were about a quarter too high, and absorption near the edge was often only half the measured."}, "notes": ["The onsets share the error of HSE06's gap. In our tests on 25 oxides of early transition metals to which it gave 2 to 4 eV, HSE06 missed the measured gap, mostly an edge of absorption, by 0.4 eV on average, and was usually too wide.", "Coordinates of k are in the reciprocal axes of the conventional cell.", "The remaining notes are on the crystal's structure and ground state.", "In our tests on thirteen oxides of pentavalent V, the gap in r²SCAN was from 13% narrower than the measured one to 30% wider, and more often wider."], "values": {"refractive_index_at_long_wavelengths": 2.18, "electronic_permittivity": 4.75, "refractive_index_at_589_nm": 2.28, "refractive_index_at_589_nm_by_polarisation": {"at 5° from a": 2.21, "nearly perpendicular to the ab plane": 2.3, "along b": 2.32}, "birefringence_at_long_wavelengths": 0.108, "birefringence_at_589_nm": 0.107, "abbe_number": 16, "onset_of_direct_absorption_at_1_per_μm_eV": 3.81, "onset_above_band_gap_eV": 0.23, "onset_of_direct_absorption_at_10_per_μm_eV": 3.87, "direct_absorption_at_589_nm_per_μm": 0, "efficiency_of_an_ideal_solar_cell_0.5_μm_thick_by_direct_absorption_percent": 0.2}, "structure": {"cell": {"a": 6.577, "b": 8.435, "c": 4.98, "beta": 105.4}, "sites": [["Zn", "4g", 0, 0.3146, 0], ["V", "4i", 0.2352, 0, 0.4004], ["O", "2c", 0, 0, 0.5], ["O", "4i", 0.4223, 0, 0.7234], ["O", "8j", 0.2223, 0.1672, 0.2091]], "relaxed_in": "r²SCAN", "starting_structure": "a calculated one from the Materials Project"}, "ground_state": {"method": "r²SCAN", "program": "dft", "energy_above_hull_meV_per_atom": 23, "magnetic_order": "none"}, "notes_on_the_results": {"notes": ["Every transition is moved up by 1.20 eV, which makes the least direct gap 3.81 eV, as in HSE06. The band gap in HSE06 is 3.58 eV, and without phonons nothing is absorbed between the two.", "The transition across r²SCAN's least direct gap, at the zone-boundary point k = (0, 0, 0.5), is weak: its Kane energy 2|p|²/m is 0.68 eV, as a mean over polarisations. The first transition at that point whose mean Kane energy is 1 eV or more lies 1.08 eV higher. But absorption is strong just above that gap, so the transition across the least direct gap doesn't describe the edge.", "The polarisations' onsets lie close together: their spread, from where one reaches 1 per μm to where all do, is 0.02 eV.", "Up to 11 eV, the mean ε₂, smoothed, has peaks of 4.9 at 4.5 eV, 6.0 at 7.1 eV and 5.8 at 7.9 eV.", "The remaining notes are on the crystal's structure and ground state.", "The crystal lies 23 meV per atom above another structure of this formula, one from the Materials Project in space group C2/c."]}, "run_times": {"this_property": ["HSE06 single point with band energies (11 atoms, 80 k-points, bands at 3 k-points): 42 s on 16 vCPUs (AMD EPYC).", "r²SCAN single point with independent-particle optics, 2 runs (11 atoms, 144 k-points): 9 s (1 k-point for the optics, 28 empty bands) and 3.0 min (41 empty bands) on 4 vCPUs (AMD EPYC).", "Together these used 24 vCPU-minutes."]}}